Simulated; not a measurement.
{"formula": "La3In5", "space_group": "Cmcm", "property": "vacancy", "of": {"defect": "La vacancy", "site": ["La", "4c", 0, 0.1369, 0.25], "charge": 0}, "method": {"name": "r²SCAN supercell, relaxed in a fixed cell", "program": "dft", "known_error": "In 25 pure metals the vacancy's energy was 0.3 eV from the measured one on average and up to 1.1 eV off; no alloy or metallic compound was checked, and of magnetic compounds only two oxides, whose O vacancies were 0.3 and 0.9 eV too high."}, "notes": ["It is in a supercell of 48 atoms that repeats every 10.4 Å.", "Its cell was run without spin, so no moment was looked for.", "In the compound the chemical potential of La is at most its element's, and wherever it is lower, the vacancy costs less by as much.", "An element's sites are numbered in the order in which the structure lists them."], "structure": {"cell": {"a": 10.422, "b": 8.487, "c": 10.71}, "sites": [["La", "4c", 0, 0.1369, 0.25], ["La", "8e", 0.2968, 0, 0], ["In", "4c", 0, 0.5195, 0.25], ["In", "8f", 0, 0.1919, 0.5538], ["In", "8g", 0.2069, 0.7896, 0.25]], "relaxed_in": "r²SCAN", "starting_structure": "a calculated one from the Open Quantum Materials Database"}, "values": {"formation_energy_with_its_atom_put_in_its_element_eV": 2.83, "the_same_with_no_atom_moved_eV": 3.09, "element_as": "double hcp La (space group P6_3/mmc)", "change_of_net_moment_muB": null}, "ground_state": {"method": "r²SCAN", "program": "dft", "energy_above_hull_meV_per_atom": 0, "magnetic_order": "none"}, "notes_on_the_results": {"notes": ["Of the sites that DFT relaxed, the cheapest is La1.", "Relaxing moves the nearest atoms: 9 In by between 1.20 Å inwards and 0.10 Å outwards. The distances that shorten by 0.4 Å or more, to under 3.6 Å, are 2 In–In from 3.62 to 3.16 Å and 2 In–In from 4.28 to 3.55 Å.", "A learned potential (PET-OMat) gave DFT its first guesses, and found no other low minimum by pushing the atoms around this vacancy. From the undistorted crystal, DFT reached the same energy. Also relaxed: La2, 0.37 eV higher (its largest move is In's 0.41 Å). That comparison is only on the relaxation's coarser k-points."]}, "run_times": {"this_property": ["The learned potential PET-OMat, relaxations of a supercell with a vacancy (47 atoms, 2 defect positions): 48 s on 16 vCPUs (AMD EPYC).", "r²SCAN relaxation in a fixed cell, 5 runs (3×3×3 k-mesh): from 49 s (48 atoms, 4 steps) to 2.2 min (47 atoms, 5 steps) on 16 vCPUs (AMD EPYC), summing to 7.7 min.", "r²SCAN single point, 4 runs: from 19 s (16 atoms, 360 k-points) to 2.2 min (47 atoms, 120 k-points) on 16 vCPUs (AMD EPYC), summing to 4.0 min.", "r²SCAN single point (16 atoms, 81 k-points): 24 s on 4 vCPUs (AMD EPYC).", "Together these used 3.4 vCPU-hours.", "Its runs, timed or not, include those on the perfect crystal, but not any shared ones behind its element's energy."]}}